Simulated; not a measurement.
{"formula": "Nb5Se4", "space_group": "I4/m", "property": "core-level shift in X-ray photoemission", "of": {"line": "Se 3d", "reference": "2H-NbSe₂, in space group 194"}, "method": {"name": "r²SCAN without spin–orbit coupling, with a core electron lifted to the Fermi level on one atom in a supercell of 27 atoms, and the valence electrons relaxed (ΔSCF). Our own script subtracts the reference crystal's result", "program": "VASP 6.6.1", "known_error": "In our tests on 43 lines of metals it missed the measured shifts by 0.3 eV on average, and Pd's and Pt's in intermetallics were about 0.6 too high."}, "notes": ["A positive shift is a higher binding energy than the reference's. The initial-state part is from the level's depth in the ground state, and the screening part is positive where the hole is screened less well than in the reference. Satellites, vibrations and surfaces are left out.", "The level's depth is from the crystal's own cell, and the screening part from two runs of the supercell with the same settings, with the hole and without. There the hole's atom is a species of its own, and the others may have softer PAW files.", "The reference was calculated at its measured structure."], "values": {"binding_energy_from_the_fermi_level_eV": 55.18, "binding_energy_shift_eV": 2.08, "initial_state_part_eV": 1.95, "screening_part_eV": 0.13, "counted_from": "the Fermi level", "reference_counted_from": "the Fermi level"}, "structure": {"cell": {"a": 9.942, "c": 3.45}, "sites": [["Nb", "2a", 0, 0, 0], ["Nb", "8h", 0.3048, 0.3737, 0], ["Se", "8h", 0.0589, 0.2809, 0]], "relaxed_in": "r²SCAN", "starting_structure": "a calculated one from the Materials Project"}, "ground_state": {"method": "r²SCAN", "program": "our DFT code", "energy_above_hull_meV_per_atom": 12, "magnetic_order": "none"}, "run_times": {"this_property": ["VASP, r²SCAN ground state with its core levels, 2 runs: 56 s (6 atoms, 784 k-points) and 1.8 min (9 atoms, 625 k-points) on 16 vCPUs (AMD EPYC).", "VASP, r²SCAN ΔSCF core-level binding energy from a ground state and a core-hole run, 2 runs: 7.9 min (27 atoms, 4×4×4 k-mesh) and 11 min (54 atoms, 3×3×3 k-mesh) on 16 vCPUs (AMD EPYC).", "Together these used 5.8 vCPU-hours.", "Its runs, timed or not, include those on its reference."]}}